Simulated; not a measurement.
{"material": "amorphous SiO₂/largely crystalline HfO₂ with an oxide layer of 75% Ge and 25% Nb", "family": "dipole layers between amorphous silica and largely crystalline hafnia", "design": {"dopant": "Nb", "codopant": "Ge", "share": 75}, "added_cations_1e14_per_cm2": {"Ge": 5.44, "Nb": 1.81}, "method": "Learned potentials made this structure. NEP89 quenched the two films, and PET-MAD relaxed them, and then, with every mass set to 25 u, melted the middle of the stack at 5000 K, held it at 3200 K for 4.5 ps, cooled it to 1400 K in 9 ps and then to 100 K, and relaxed it. r²SCAN at 500 eV (PAW, Γ point, dipole correction) then relaxed it for up to 12 steps, towards 0.12 eV/Å. Atoms tagged 0 stayed where the potentials put them, and those tagged 2 moved as one body. The undoped stacks' and crystalline oxides' values were calculated beforehand in the DFT code, with the same PAW files. A threshold shift is the vacuum step of a blank, which is the same stack with a layer of HfO₂, less this stack's.", "check_against_measurements": "This method missed its check: for six elements, differences between mean shifts were 0.32 V off, where 0.25 was allowed and predicting no change gives 0.44. That supports a large change's direction, and not its size. The other quantities are unchecked. No measured shift was compared for Ge. No measured shift was compared for Nb.", "limits": "There is no silicon channel, gate metal or fixed charge, and the layer was put at the interface by hand. The potentials have no explicit long-range electrostatics. PET-MAD's energies favour large dipoles more than r²SCAN's do, so it probably exaggerates differences between layers. The slab's free faces can set its gap. The melt's height is fixed by an assumed volume for each oxide, which the added thickness mostly repeats.", "note": "This is one small glass. Its step scatters from glass to glass by 0.6 to 1.2 V, depending on the layer, so only the mean of many is a prediction. A state's shares are as the DFT code divides it among the atoms, and another division would give other shares.", "zero_of_the_shifts": "The blank only adds HfO₂ to HfO₂, which should shift nothing, yet its vacuum step lies 0.26 ± 0.05 V from that of the stack with no layer, for an unknown cause. So the zero of these shifts is unsure by about that much, and those from the blank were mostly more negative than the measured ones. This layer's mean shift is negative from the blank and positive from the stack with no layer, so the calculation doesn't show which way it moves a threshold.", "threshold_shift_of_all_cells_V": {"mean": -0.084, "standard_error": 0.078, "cells": 128, "mean_from_the_stack_with_no_layer": 0.18}, "r2SCAN": {"vacuum_step_hafnia_less_silica_eV": -1.949, "slab_gap_eV": 3.945, "highest_filled_state_shares": {"O": 0.97, "Si": 0.01, "Hf": 0.01, "Ge": 0.0, "Nb": 0.01}, "lowest_empty_state_shares": {"O": 0.52, "Si": 0.0, "Hf": 0.21, "Ge": 0.25, "Nb": 0.02}, "threshold_shift_V": 1.153, "largest_force_left_eV_per_angstrom": 0.113, "dopants": {"Ge": {"effective_coordination_number": 4.11, "oxygen_bond_angstrom": 1.761, "share_of_its_oxygens_on_Si": 0.17, "share_of_its_oxygens_on_Hf": 0.65}, "Nb": {"effective_coordination_number": 4.36, "oxygen_bond_angstrom": 1.896, "share_of_its_oxygens_on_Si": 0.1, "share_of_its_oxygens_on_Hf": 0.6}}, "Si_O_Si_bridges": 43, "oxygens_on_one_Si": 10, "O_O_bonds": 0}, "structure_from_the_learned_potentials": {"cell_angstrom": [10.5, 10.5, 29.0], "elements": "O Si O O Si O O O Si O O O Si Si O O Si O O Si Si Si O O O O O O O Si Si O O Si O Si Si O Si O O O O O O O Si O O Si O Si O Si O Si O O O Si O O O Si O O Si Si O O O O O O Hf O O Hf O Hf O Hf O O Hf O O O O O O Hf O O Hf Hf O O Hf O Hf O O O O O O Hf Hf Hf O Hf O Hf Hf O Hf O O O O Hf O O O Hf Hf O O Hf O O O Hf O O Hf O O O Hf O O O Ge O O O Ge O O Nb Ge O O Ge Nb Ge O O O O O Ge O O O O O", "tags": "1110100111100111100000000110110111001101000010001111101001101001000010112221222212112121221121211111221121111122211211221122122112221211122212211111111111111111111111111", "positions_angstrom": [[9.764, 7.14, 12.203], [9.496, 8.767, 12.042], [5.956, 6.13, 9.049], [5.727, 4.44, 7.256], [0.977, 0.419, 13.353], [9.86, 3.636, 5.856], [4.069, 10.345, 7.595], [7.33, 7.819, 10.248], [0.219, 3.344, 13.718], [6.804, 3.785, 9.553], [5.76, 7.703, 12.413], [3.89, 1.062, 5.253], [5.192, 7.603, 6.041], [5.96, 1.016, 10.832], [3.239, 5.775, 9.016], [1.024, 4.452, 9.626], [1.626, 5.916, 9.23], [2.062, 2.992, 5.605], [9.553, 6.292, 6.014], [6.739, 4.906, 8.414], [4.602, 10.347, 6.05], [10.162, 10.208, 6.482], [0.714, 2.523, 7.793], [4.682, 3.587, 5.168], [3.867, 2.398, 7.511], [8.03, 9.059, 12.716], [2.66, 3.025, 11.222], [0.279, 1.008, 5.685], [8.842, 2.193, 9.034], [8.434, 8.588, 9.326], [3.622, 2.554, 5.892], [0.615, 4.062, 12.255], [4.729, 1.523, 11.76], [5.925, 8.344, 10.918], [6.201, 0.14, 6.217], [4.479, 6.776, 8.884], [1.921, 9.803, 16.215], [0.504, 1.938, 10.282], [4.22, 1.172, 8.537], [3.153, 0.942, 9.76], [7.399, 4.626, 5.28], [4.439, 8.884, 5.343], [8.222, 4.952, 7.728], [5.248, 6.187, 5.246], [5.651, 1.313, 9.25], [1.017, 6.368, 7.722], [5.783, 4.693, 5.664], [9.318, 7.638, 8.35], [2.594, 8.235, 12.848], [1.134, 3.374, 10.816], [0.018, 1.758, 13.382], [3.172, 1.491, 11.31], [0.12, 9.673, 12.771], [8.778, 4.847, 6.181], [6.038, 9.931, 11.037], [7.301, 9.563, 6.72], [8.658, 9.953, 5.941], [1.879, 5.945, 14.29], [1.458, 0.126, 14.897], [10.303, 7.266, 7.106], [7.329, 1.8, 11.169], [10.142, 0.188, 8.036], [4.367, 7.405, 7.411], [8.007, 2.943, 10.215], [7.586, 9.566, 8.323], [0.325, 8.695, 6.452], [10.347, 1.604, 8.804], [0.586, 2.57, 6.177], [8.868, 4.016, 11.067], [6.732, 8.081, 6.318], [9.403, 9.237, 10.47], [4.614, 7.938, 10.029], [8.764, 9.423, 21.817], [5.265, 6.7, 22.016], [1.765, 8.175, 23.402], [5.027, 5.752, 14.491], [3.506, 1.779, 23.826], [0.011, 0.338, 22.296], [5.258, 4.171, 21.82], [0.011, 5.587, 22.303], [8.052, 6.778, 14.36], [5.267, 8.174, 23.407], [6.991, 0.131, 19.967], [8.389, 2.342, 18.242], [7.012, 0.336, 22.303], [10.371, 5.379, 20.12], [7.01, 1.776, 23.831], [7.019, 5.292, 20.254], [0.015, 9.47, 23.769], [1.762, 6.7, 22.014], [6.645, 6.433, 16.629], [8.929, 9.404, 19.715], [1.761, 1.451, 22.01], [8.725, 9.44, 15.166], [8.759, 2.923, 23.407], [1.769, 9.66, 19.561], [5.594, 4.751, 18.19], [3.376, 2.716, 19.551], [5.325, 9.187, 19.606], [3.541, 5.296, 20.046], [1.759, 2.922, 23.403], [7.018, 9.47, 23.779], [6.769, 5.186, 12.366], [5.398, 1.999, 18.372], [3.514, 7.03, 23.826], [3.263, 8.907, 15.979], [3.609, 10.326, 20.117], [5.154, 3.71, 19.802], [1.915, 4.895, 16.067], [8.709, 5.408, 12.473], [0.011, 1.776, 23.827], [3.512, 5.587, 22.301], [8.764, 6.701, 22.015], [3.5, 1.994, 17.43], [1.679, 3.867, 19.548], [8.761, 1.453, 22.014], [10.362, 6.418, 18.392], [10.478, 8.185, 19.366], [3.517, 9.473, 23.778], [0.016, 7.028, 23.83], [0.045, 2.867, 19.811], [8.795, 3.776, 19.73], [5.27, 9.421, 21.821], [5.262, 1.449, 22.017], [5.489, 9.616, 17.717], [8.766, 8.174, 23.404], [7.012, 5.586, 22.304], [8.613, 5.203, 18.181], [2.636, 8.015, 18.999], [3.512, 0.337, 22.3], [7.002, 4.219, 23.781], [1.768, 9.422, 21.816], [2.147, 0.212, 17.629], [5.259, 2.924, 23.406], [8.881, 7.44, 17.229], [0.046, 0.096, 20.207], [6.874, 6.453, 18.634], [8.753, 4.173, 21.823], [7.016, 7.026, 23.832], [1.759, 4.171, 21.82], [8.466, 5.532, 15.933], [0.004, 4.218, 23.777], [3.508, 4.222, 23.778], [7.042, 4.106, 15.757], [9.409, 9.041, 16.676], [1.276, 3.413, 14.896], [4.326, 0.866, 15.971], [3.781, 5.74, 12.059], [7.513, 8.502, 14.284], [4.02, 3.557, 16.171], [7.28, 8.154, 19.659], [2.128, 6.635, 12.508], [7.015, 1.595, 18.914], [1.885, 3.252, 17.556], [5.017, 7.248, 19.081], [3.41, 6.483, 18.622], [5.382, 4.899, 16.124], [4.847, 9.713, 16.074], [8.867, 10.148, 17.881], [5.954, 8.998, 14.911], [6.951, 2.77, 20.278], [1.455, 6.782, 10.587], [0.669, 8.812, 16.642], [5.322, 6.038, 12.794], [0.002, 5.533, 16.437], [2.257, 0.692, 12.382], [9.378, 4.321, 14.084], [3.674, 6.037, 16.915], [1.718, 5.641, 18.314]]}, "structure_after_r2SCAN": {"cell_angstrom": [10.5, 10.5, 29.0], "elements": "O Si O O Si O O O Si O O O Si Si O O Si O O Si Si Si O O O O O O O Si Si O O Si O Si Si O Si O O O O O O O Si O O Si O Si O Si O Si O O O Si O O O Si O O Si Si O O O O O O Hf O O Hf O Hf O Hf O O Hf O O O O O O Hf O O Hf Hf O O Hf O Hf O O O O O O Hf Hf Hf O Hf O Hf Hf O Hf O O O O Hf O O O Hf Hf O O Hf O O O Hf O O Hf O O O Hf O O O Ge O O O Ge O O Nb Ge O O Ge Nb Ge O O O O O Ge O O O O O", "tags": "1110100111100111100000000110110111001101000010001111101001101001000010112221222212112121221121211111221121111122211211221122122112221211122212211111111111111111111111111", "positions_angstrom": [[9.85, 7.178, 12.085], [9.562, 8.798, 11.94], [5.957, 6.128, 9.059], [5.727, 4.44, 7.256], [0.987, 0.468, 13.259], [9.86, 3.636, 5.856], [4.069, 10.345, 7.595], [7.362, 7.826, 10.224], [0.258, 3.364, 13.592], [6.804, 3.779, 9.546], [5.817, 7.706, 12.356], [3.89, 1.062, 5.253], [5.192, 7.603, 6.041], [5.987, 1.038, 10.806], [3.262, 5.75, 8.992], [1.038, 4.469, 9.567], [1.654, 5.918, 9.18], [2.062, 2.992, 5.605], [9.553, 6.292, 6.014], [6.739, 4.906, 8.414], [4.602, 10.347, 6.05], [10.162, 10.208, 6.482], [0.714, 2.523, 7.793], [4.682, 3.587, 5.168], [3.867, 2.398, 7.511], [8.082, 9.081, 12.57], [2.704, 3.06, 11.129], [0.279, 1.008, 5.685], [8.839, 2.181, 9.003], [8.451, 8.606, 9.3], [3.622, 2.554, 5.892], [0.663, 4.096, 12.157], [4.768, 1.574, 11.737], [5.954, 8.373, 10.868], [6.201, 0.14, 6.217], [4.479, 6.776, 8.884], [1.974, 9.773, 16.033], [0.521, 1.948, 10.266], [4.22, 1.172, 8.537], [3.169, 0.931, 9.76], [7.399, 4.626, 5.28], [4.439, 8.884, 5.343], [8.222, 4.952, 7.728], [5.248, 6.187, 5.246], [5.661, 1.325, 9.23], [1.017, 6.368, 7.722], [5.783, 4.693, 5.664], [9.318, 7.638, 8.35], [2.704, 8.275, 12.711], [1.173, 3.389, 10.738], [0.002, 1.786, 13.274], [3.216, 1.534, 11.279], [0.186, 9.697, 12.668], [8.778, 4.847, 6.181], [6.044, 9.956, 11.015], [7.301, 9.563, 6.72], [8.658, 9.953, 5.941], [1.938, 5.987, 14.14], [1.453, 0.172, 14.799], [10.303, 7.266, 7.106], [7.365, 1.803, 11.15], [10.142, 0.188, 8.036], [4.367, 7.405, 7.411], [8.021, 2.943, 10.181], [7.586, 9.566, 8.323], [0.325, 8.695, 6.452], [10.347, 1.604, 8.804], [0.586, 2.57, 6.177], [8.924, 4.015, 10.984], [6.732, 8.081, 6.318], [9.45, 9.287, 10.386], [4.632, 7.961, 10.001], [8.886, 9.391, 21.565], [5.386, 6.668, 21.764], [1.887, 8.142, 23.15], [5.077, 5.665, 14.286], [3.628, 1.746, 23.573], [0.133, 0.306, 22.043], [5.38, 4.139, 21.567], [0.133, 5.555, 22.05], [8.121, 6.754, 14.165], [5.389, 8.142, 23.154], [7.098, 0.106, 19.713], [8.48, 2.34, 17.976], [7.134, 0.304, 22.051], [10.49, 5.351, 19.868], [7.132, 1.744, 23.579], [7.152, 5.26, 20.005], [0.136, 9.437, 23.517], [1.884, 6.668, 21.762], [6.746, 6.383, 16.387], [9.044, 9.373, 19.472], [1.883, 1.418, 21.758], [8.755, 9.416, 14.98], [8.88, 2.891, 23.154], [1.879, 9.62, 19.34], [5.727, 4.712, 17.964], [3.478, 2.699, 19.323], [5.432, 9.16, 19.36], [3.662, 5.274, 19.804], [1.881, 2.89, 23.151], [7.14, 9.438, 23.527], [6.839, 5.215, 12.168], [5.492, 1.956, 18.137], [3.636, 6.998, 23.573], [3.307, 8.888, 15.756], [3.724, 10.309, 19.88], [5.268, 3.673, 19.559], [2.035, 4.903, 15.854], [8.771, 5.455, 12.327], [0.133, 1.743, 23.575], [3.634, 5.555, 22.048], [8.885, 6.668, 21.763], [3.572, 1.974, 17.212], [1.774, 3.852, 19.305], [8.883, 1.421, 21.761], [10.478, 6.397, 18.141], [10.587, 8.157, 19.128], [3.638, 9.44, 23.525], [0.138, 6.996, 23.578], [0.146, 2.844, 19.59], [8.898, 3.746, 19.48], [5.392, 9.389, 21.568], [5.384, 1.417, 21.765], [5.557, 9.591, 17.475], [8.887, 8.142, 23.151], [7.134, 5.553, 22.052], [8.73, 5.173, 17.932], [2.772, 8.0, 18.764], [3.634, 0.304, 22.048], [7.124, 4.186, 23.528], [1.89, 9.389, 21.564], [2.224, 0.167, 17.439], [5.38, 2.892, 23.153], [8.962, 7.417, 17.018], [0.157, 0.064, 19.966], [6.998, 6.43, 18.39], [8.875, 4.141, 21.57], [7.138, 6.994, 23.579], [1.881, 4.139, 21.568], [8.573, 5.474, 15.718], [0.126, 4.186, 23.524], [3.629, 4.189, 23.525], [7.139, 4.046, 15.545], [9.49, 9.017, 16.456], [1.378, 3.418, 14.71], [4.364, 0.84, 15.739], [3.826, 5.762, 11.883], [7.546, 8.469, 14.102], [4.097, 3.523, 15.975], [7.393, 8.131, 19.411], [2.195, 6.69, 12.37], [7.121, 1.566, 18.653], [1.954, 3.216, 17.351], [5.143, 7.216, 18.848], [3.538, 6.463, 18.386], [5.488, 4.84, 15.912], [4.885, 9.693, 15.85], [8.978, 10.14, 17.655], [5.995, 8.981, 14.706], [7.064, 2.726, 20.034], [1.484, 6.84, 10.49], [0.744, 8.745, 16.427], [5.376, 6.021, 12.611], [0.112, 5.521, 16.221], [2.299, 0.762, 12.357], [9.43, 4.347, 13.953], [3.812, 6.02, 16.687], [1.84, 5.637, 18.073]]}, "run_times": ["melt and quench of 2 cells with the learned potential PET-MAD, 64 runs (169 atoms): 3,325 to 6,371 s each on 4 vCPUs (AMD EPYC, Intel Xeon).", "r²SCAN relaxation, 128 runs (169 atoms): 109 to 1,990 s each on 16 vCPUs (AMD EPYC, Intel Xeon).", "HSE06 single point, 4 runs (169 atoms): 419 to 728 s each on 16 vCPUs (AMD EPYC, Intel Xeon)."]}